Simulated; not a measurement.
{"material": "amorphous Ti₆₀Ta₄₀ oxide", "family": "optical oxide films and glasses", "design": {"base": "Ta", "second": "Ti", "second_percent": 60, "third": null, "third_percent": 0, "fourth": null, "fourth_percent": 0}, "nominal_atomic_percent": {"O": 68.75, "Ta": 12.5, "Ti": 18.75}, "method": "One cell of this glass, which learned potentials quenched from the melt and DFT then relaxed. One cell's values scatter about the glass's. Springs kept the hot anions from pairing. So fast a quench leaves more disorder than a real glass has, and the composition may really crystallise or unmix. VASP then calculated the cells in r²SCAN+rVV10 at one k-point, without spin. A learned potential proposes how the ions follow a strain or a field, and directions in which it slides are pinned. That can leave one cell's modulus a fifth too high. The moduli are Voigt's averages, an upper bound. Neighbours are counted within 1.32 times the cation's usual distance to its three nearest anions, and their means are over the cations. The mean bond length averages each kind of bond's median. The formation energy is from the elements' crystals and molecules, with no correction. The electrons' responses are plain r²SCAN's. The spectrum is of independent electrons on a finer mesh, with the empty bands raised by HSE06's shift. Tauc's line is fitted where α is 30,000 to 200,000 per cm, and no gap is given where it ends well below the cells' lowest transitions. The index is at 633 nm, from ε∞ in a finite field, with that spectrum's dispersion.", "check_against_measurements": {"summary": "Against measurements on dense films and bulk glasses of oxides and oxynitrides, this method's mean error, and its root-mean-square error in a change, were: density 1% low and 5% (45 cases); Young's modulus 18% low and 21% (29 cases); index 1% high and 3% (34 cases); dielectric constant κ 3% low and 37% (76 cases); Tauc gap 13% low and 23% (31 cases, and 1 with no value). Over amorphous materials of all sorts, they were 1% high and 2% for 50 bond lengths, and 1% high and 13% for 53 coordination numbers. No formation energy or thermal conductivity was compared.", "properties": {"density": {"bar": "met", "least_change_taken_as_resolved": "12%"}, "Young's modulus": {"bar": "missed, with an error in a change of 21% (23% among films), against a bar of 11% and 64% for predicting no change", "least_change_taken_as_resolved": "26%"}, "refractive index": {"bar": "missed, with an error in a change of 4.1% among films, against a bar of 3.5% and 19% for predicting no change", "least_change_taken_as_resolved": "7%"}, "dielectric constant κ": {"bar": "missed, with an error in a change of 37% (45% among films), against a bar of 15% and 90% for predicting no change", "least_change_taken_as_resolved": "57%"}, "Tauc gap": {"bar": "missed, with an error in a change of 23%, against a bar of 9% and 39% for predicting no change", "least_change_taken_as_resolved": "26%"}, "mean bond length": {"bar": "missed, with an error in a change of 2.7% among films, against a bar of 2% and 22% for predicting no change", "least_change_taken_as_resolved": "4%"}, "mean coordination number": {"bar": "missed, with an error in a change of 13% (15% among films), against a bar of 10% and 69% for predicting no change", "least_change_taken_as_resolved": "17%"}}}, "atoms_in_the_cell": {"O": 66, "Ta": 12, "Ti": 18}, "density_g_per_cm3": 5.521, "youngs_modulus_gpa": 86.033, "mean_coordination": 5.433, "mean_bond_length_angstrom": 1.937, "formation_energy_ev_per_atom": -3.153, "static_dielectric_constant": 20.459, "refractive_index": 2.225, "tauc_gap_ev": 4.279, "bulk_modulus_gpa": 63.954, "shear_modulus_gpa": 33.717, "electronic_dielectric_constant": 4.704, "hse06_gap_between_levels_at_gamma_ev": 4.361, "failures": [], "structure_from_the_learned_potential": {"cubic_cell_side_angstrom": 10.728, "positions_angstrom": {"O": [[2.032, 2.989, 8.887], [3.448, 3.528, 1.509], [10.683, 3.384, 6.309], [0.282, 1.675, 3.296], [9.723, 0.103, 0.228], [6.592, 4.364, 5.664], [2.152, 6.115, 8.791], [3.207, 0.866, 0.573], [0.194, 6.455, 1.362], [0.849, 9.729, 2.467], [7.155, 8.461, 1.557], [4.925, 0.636, 9.061], [3.733, 1.802, 4.142], [8.232, 6.036, 1.094], [2.36, 0.607, 8.523], [2.003, 10.119, 4.81], [6.986, 4.352, 2.626], [3.619, 5.378, 5.496], [0.714, 9.122, 7.974], [7.179, 0.315, 10.589], [6.54, 10.659, 2.722], [1.408, 4.28, 0.255], [2.65, 2.688, 6.508], [2.415, 7.566, 3.837], [8.954, 8.656, 0.031], [9.917, 4.692, 4.004], [8.173, 6.87, 8.935], [4.219, 2.817, 9.762], [5.409, 6.97, 3.942], [10.238, 2.109, 8.863], [4.711, 4.338, 3.508], [0.761, 1.923, 0.615], [7.327, 1.491, 8.291], [1.355, 9.726, 10.509], [8.672, 2.158, 4.405], [10.222, 4.882, 9.561], [2.807, 6.804, 0.628], [6.528, 3.651, 9.528], [7.589, 9.01, 4.232], [6.603, 9.559, 7.711], [10.432, 8.785, 5.445], [5.247, 2.667, 7.276], [0.527, 0.842, 6.53], [5.841, 5.738, 7.925], [10.658, 6.355, 6.982], [8.412, 4.386, 7.555], [5.119, 7.723, 6.519], [4.656, 8.61, 1.615], [0.14, 7.398, 9.547], [10.155, 7.468, 3.502], [9.015, 0.087, 2.642], [9.841, 4.07, 1.606], [7.946, 7.312, 6.48], [5.269, 5.73, 0.762], [1.632, 3.684, 4.198], [5.861, 2.385, 1.068], [8.746, 10.63, 5.877], [4.12, 0.344, 6.772], [4.582, 9.373, 4.301], [6.26, 0.734, 5.423], [9.367, 10.22, 8.478], [3.756, 8.624, 9.645], [8.532, 2.494, 10.65], [2.499, 7.779, 6.473], [6.071, 7.699, 9.789], [8.02, 6.376, 3.873]], "Ta": [[3.669, 0.151, 4.965], [5.285, 4.089, 1.661], [1.311, 6.122, 10.549], [6.507, 7.631, 7.756], [10.208, 3.316, 10.709], [7.84, 0.499, 4.366], [6.536, 4.076, 7.683], [2.595, 2.672, 0.106], [3.763, 7.173, 5.193], [9.548, 5.83, 2.492], [3.045, 10.329, 9.901], [6.395, 5.308, 4.128]], "Ti": [[6.05, 1.951, 10.059], [9.406, 5.751, 8.146], [5.926, 8.967, 2.966], [0.829, 2.375, 7.461], [0.047, 0.55, 1.983], [10.427, 3.078, 4.487], [8.77, 7.849, 4.878], [6.033, 0.477, 7.314], [1.29, 7.312, 7.734], [8.052, 10.112, 1.137], [8.779, 1.043, 9.426], [4.49, 7.485, 0.259], [10.303, 10.121, 6.777], [7.687, 7.338, 0.035], [10.511, 9.254, 9.728], [3.181, 3.534, 4.821], [3.624, 2.051, 8.028], [1.001, 8.683, 3.933]]}}, "structure_relaxed_by_dft": {"cubic_cell_side_angstrom": 10.714, "positions_angstrom": {"O": [[2.043, 3.015, 8.858], [3.476, 3.572, 1.459], [10.674, 3.371, 6.293], [0.286, 1.647, 3.304], [9.708, 0.106, 0.229], [6.563, 4.391, 5.677], [2.165, 6.099, 8.794], [3.222, 0.864, 0.593], [0.227, 6.402, 1.41], [0.829, 9.696, 2.461], [7.121, 8.417, 1.559], [4.92, 0.606, 9.059], [3.742, 1.82, 4.107], [8.252, 6.017, 1.081], [2.346, 0.636, 8.54], [2.037, 10.124, 4.788], [7.003, 4.343, 2.614], [3.644, 5.384, 5.432], [0.715, 9.121, 7.978], [7.171, 0.287, 10.572], [6.523, 10.631, 2.699], [1.393, 4.251, 0.23], [2.645, 2.692, 6.481], [2.421, 7.56, 3.782], [8.955, 8.633, 0.08], [9.888, 4.688, 4.049], [8.174, 6.905, 8.927], [4.218, 2.788, 9.736], [5.407, 6.983, 3.89], [10.234, 2.119, 8.866], [4.723, 4.324, 3.457], [0.763, 1.917, 0.627], [7.318, 1.489, 8.286], [1.37, 9.738, 10.508], [8.654, 2.139, 4.393], [10.18, 4.904, 9.6], [2.826, 6.774, 0.652], [6.5, 3.65, 9.547], [7.581, 9.011, 4.216], [6.58, 9.551, 7.673], [10.413, 8.797, 5.438], [5.259, 2.642, 7.273], [0.519, 0.831, 6.517], [5.825, 5.732, 7.961], [10.639, 6.367, 7.012], [8.405, 4.37, 7.571], [5.106, 7.689, 6.508], [4.61, 8.672, 1.564], [0.16, 7.396, 9.575], [10.153, 7.444, 3.525], [8.999, 0.086, 2.639], [9.821, 4.028, 1.649], [7.931, 7.317, 6.469], [5.329, 5.774, 0.749], [1.628, 3.689, 4.167], [5.864, 2.346, 1.082], [8.695, 10.632, 5.896], [4.099, 0.358, 6.781], [4.566, 9.33, 4.299], [6.18, 0.697, 5.372], [9.338, 10.189, 8.491], [3.716, 8.588, 9.601], [8.506, 2.476, 10.64], [2.469, 7.765, 6.43], [6.065, 7.738, 9.767], [7.999, 6.376, 3.851]], "Ta": [[3.708, 0.173, 4.952], [5.331, 4.094, 1.612], [1.31, 6.119, 10.56], [6.497, 7.625, 7.752], [10.186, 3.31, 0.001], [7.812, 0.477, 4.347], [6.53, 4.075, 7.686], [2.593, 2.669, 0.1], [3.761, 7.195, 5.153], [9.529, 5.804, 2.516], [3.082, 10.324, 9.889], [6.363, 5.308, 4.115]], "Ti": [[6.052, 1.93, 10.059], [9.389, 5.747, 8.164], [5.871, 8.94, 2.93], [0.828, 2.366, 7.451], [0.056, 0.54, 1.972], [10.401, 3.058, 4.477], [8.758, 7.844, 4.868], [6.019, 0.485, 7.284], [1.309, 7.304, 7.743], [8.033, 10.08, 1.148], [8.77, 1.039, 9.41], [4.483, 7.482, 0.245], [10.273, 10.103, 6.783], [7.674, 7.323, 0.045], [10.509, 9.251, 9.746], [3.181, 3.54, 4.786], [3.611, 2.059, 8.013], [1.014, 8.671, 3.936]]}}, "run_times": ["melt and quench on the learned potential PET-MAD-S 1.6, 6 runs (96 to 99 atoms): 8,002 to 9,063 s each on 4 vCPUs (AMD EPYC).", "r²SCAN+rVV10 relaxation in VASP, 6 runs (96 to 99 atoms): 387 to 942 s each on 16 vCPUs (AMD EPYC, Intel Xeon).", "r²SCAN response to a field in VASP, 4 runs (96 to 99 atoms): 867 to 3,500 s each on 16 vCPUs (AMD EPYC, Intel Xeon).", "r²SCAN+rVV10 force constants in VASP, 4 runs (96 to 99 atoms): 612 to 1,098 s each on 16 vCPUs (AMD EPYC).", "r²SCAN+rVV10 elastic constants in VASP, 6 runs (96 to 99 atoms): 899 to 1,502 s each on 16 vCPUs (AMD EPYC, Intel Xeon).", "HSE06 levels in VASP, 4 runs (96 to 99 atoms): 180 to 254 s each on 16 vCPUs (AMD EPYC, Intel Xeon).", "r²SCAN optical spectrum in VASP, 4 runs (96 to 99 atoms): 537 to 1,248 s each on 16 vCPUs (AMD EPYC, Intel Xeon)."]}